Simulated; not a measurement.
{"formula": "C8H9FN6O", "space_group": "P-1", "property": "effective masses", "method": {"name": "r²SCAN+rVV10 without spin–orbit coupling or phonons, as the bare bands' conductivity masses, averaged over each edge's carriers at 300 K", "program": "The DFT code and BoltzTraP2 26.3.1", "known_error": "We have no test on crystals of molecules or on bands as narrow as its electrons', whose masses depend strongly on the functional, and whose real carriers often hop as small polarons."}, "notes": ["A carrier's mass is the harmonic mean over directions.", "The distance to the next band is the least at one k-point, among the states within 0.1 eV of the edge.", "Coordinates of k are in the reciprocal axes of the conventional cell.", "The remaining notes are on the crystal's structure and ground state.", "In a crystal of molecules, the gap in r²SCAN+rVV10 was typically 35 to 45% narrower than by G₀W₀ in our tests."], "caution": "The crystal's structure or ground state is in some doubt; see the notes after the results.", "values": {"electron_mass_mₑ": 3.7, "electron_masses_by_direction_mₑ": {"at 19° from b": 1.8, "at 12° from [111]": 4.7, "at 9° from a": 26}, "electron_density_of_states_mass_mₑ": 4.8, "effective_density_of_conduction_states_at_300_K_per_cm3": 2.6e+20, "conduction_bottom_at": "Γ", "distance_to_the_next_conduction_band_eV": 0.01, "hole_mass_mₑ": 2.6, "hole_masses_by_direction_mₑ": {"at 11° from [101]": 1.8, "at 22° from [1−1−1]": 2.8, "at 14° from the normal to the ac plane": 4.4}, "hole_density_of_states_mass_mₑ": 2.5, "effective_density_of_valence_states_at_300_K_per_cm3": 1e+20, "valence_top_at": "zone-boundary point k = (0, 0.5, 0)", "distance_to_the_next_valence_band_eV": 0.16}, "structure": {"cell": {"a": 6.359, "b": 7.028, "c": 11.344, "alpha": 112.03, "beta": 103.77, "gamma": 94.97}, "sites": [["C", "2i", 0.0392, 0.2837, 0.1968], ["C", "2i", 0.0357, 0.7905, 0.3062], ["C", "2i", 0.0996, 0.3115, 0.3252], ["C", "2i", 0.182, 0.8101, 0.8835], ["C", "2i", 0.2569, 0.28, 0.8749], ["C", "2i", 0.3075, 0.3339, 0.6908], ["C", "2i", 0.2757, 0.8131, 0.6967], ["C", "2i", 0.4017, 0.3399, 0.8155], ["H", "2i", 0.0096, 0.7292, 0.5253], ["H", "2i", 0.1282, 0.8322, 0.0599], ["H", "2i", 0.269, 0.3679, 0.3879], ["H", "2i", 0.318, 0.2803, 0.9726], ["H", "2i", 0.3062, 0.8686, 0.465], ["H", "2i", 0.3504, 0.9354, 0.337], ["H", "2i", 0.4078, 0.3811, 0.6373], ["H", "2i", 0.3903, 0.9555, 0.0715], ["H", "2i", 0.4226, 0.6145, 0.137], ["O", "2i", 0.4122, 0.8459, 0.6398], ["N", "2i", 0.0395, 0.2179, 0.8178], ["N", "2i", 0.0924, 0.2691, 0.6292], ["N", "2i", 0.0566, 0.7365, 0.6225], ["N", "2i", 0.2394, 0.8603, 0.0136], ["N", "2i", 0.2515, 0.8604, 0.3709], ["N", "2i", 0.3334, 0.8517, 0.8274], ["F", "2i", 0.1879, 0.3336, 0.141]], "relaxed_in": "r²SCAN+rVV10", "starting_structure": "a measured one from the Crystallography Open Database"}, "ground_state": {"method": "r²SCAN+rVV10", "program": "dft", "energy_above_hull_meV_per_atom": 184, "magnetic_order": "none"}, "notes_on_the_results": {"notes": ["The remaining notes are on the crystal's structure and ground state.", "The crystal's relaxation moved far from the starting structure.", "Its volume ends 9% smaller than in the measured structure from which it began. The calculation leaves out thermal and zero-point expansion."]}, "run_times": {"this_property": ["r²SCAN+rVV10 single point with band energies, 5 runs (50 atoms, 24 k-points): from 13 s (bands at 34 k-points) to 37 s (bands at 71 k-points) on 16 vCPUs, summing to 2.2 min.", "BoltzTraP2, band interpolation and Boltzmann transport (50 atoms, 8 bands, 361 irreducible k-points): 6 s on 4 vCPUs (Intel Xeon).", "Together these used 35 vCPU-minutes."]}}